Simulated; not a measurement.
{"formula": "CeHg2F8", "space_group": "I-42m", "property": "Bader charges", "method": {"name": "r²SCAN, with Bader's analysis of the density", "program": "our DFT code", "known_error": "In our tests on over 100 crystals, our DFT code's and VASP's mean charges of an element differed by 0.01 e in the median, and by about 0.3 e at most, in perchlorates, where our DFT code's match a calculation with all the electrons."}, "notes": ["A Bader charge is not an oxidation state: in a salt it's usually smaller, and in an alloy it also counts how the atoms share the space.", "Our own script averages the atoms' charges, and gives any maximum of the density on a bond between two like atoms of a non-metal or metalloid to those atoms.", "The values leave out spin–orbit coupling.", "The remaining notes are on the crystal's structure and ground state.", "The gap of a halide in r²SCAN is typically 25 to 35% too narrow, by our tests.", "With spin–orbit coupling a gap in r²SCAN is usually too narrow, so it needn't be nearer the real one than the gap without."], "structure": {"cell": {"a": 5.389, "c": 11.653}, "sites": [["Ce", "2a", 0, 0, 0], ["Hg", "4e", 0, 0, 0.3244], ["F", "8i", 0.1808, 0.1808, 0.1672], ["F", "8i", 0.2285, 0.2285, 0.4429]], "relaxed_in": "r²SCAN", "starting_structure": "a calculated one, made by putting other elements into a structure from the Materials Project or the Crystallography Open Database and relaxing it with the learned potential PET-OMat"}, "values": {"mean_charges_e": {"Ce": 2.68, "Hg": 1.4, "F": -0.69}, "mean_basin_volumes_Å3": {"Ce": 14.5, "Hg": 18.3, "F": 14.7}}, "ground_state": {"method": "r²SCAN", "program": "our DFT code", "energy_above_hull_meV_per_atom": 29, "magnetic_order": "none"}, "run_times": {"this_property": ["Our DFT code, r²SCAN single point with Bader charges (11 atoms, 245 k-points): 28 s on 4 vCPUs (Intel Xeon)."]}}